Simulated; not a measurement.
{"formula": "MnCo10B3", "space_group": "Fm-3m", "property": "magnetic moments under pressure", "method": {"name": "r²SCAN, from cells of slightly less and more volume with the shape and atoms relaxed, at 0 K", "program": "dft", "known_error": "In our tests of r²SCAN on three strongly magnetic metals, the net moment's fall with pressure was within 12% of the measured one in two of them, but three times too small in YFe₂, and in 29 crystals whose d ln m/d ln V was 1 or more, another meta-GGA found no magnetic order in half, and typically differed by a factor of two in the rest."}, "notes": ["The remaining notes are on the crystal's structure and ground state.", "r²SCAN puts the magnetic metals Cr, Fe and Co too low in energy beside many of their compounds, so one that has been made can seem unstable, most of all where that element is among its competing phases.", "r²SCAN can give a metal moments that are too large, or that the real one lacks, and can choose the wrong order."], "structure": {"cell": {"a": 10.372}, "sites": [["Mn", "8c", 0.25, 0.25, 0.25], ["Co", "32f", 0.3817, 0.3817, 0.3817], ["Co", "48h", 0, 0.1682, 0.1682], ["B", "24e", 0.28, 0, 0]], "relaxed_in": "r²SCAN", "starting_structure": "a calculated one from the Alexandria database"}, "values": {"log_moment_slope_with_log_volume": 1.2, "hydrostatic_bulk_modulus_GPa": 206}, "ground_state": {"method": "r²SCAN", "program": "dft", "energy_above_hull_meV_per_atom": 78, "magnetic_order": "ferromagnetic"}, "notes_on_the_results": {"notes": ["With 2% less and more volume (steps of 0.02 in ln V), and the shape and atoms relaxed, in the same magnetic order, the pressure changes by +4.28 and −3.97 GPa, which is a bulk modulus of 206 GPa.", "The integral of the spin density's size, which is 1.45 μB per atom, changes by −2.52% when squeezed and by +2.28% when stretched, so d ln m/d ln V is 1.20. The net moment changes by −0.473 and +0.424 μB per formula unit."]}, "run_times": {"this_property": ["r²SCAN relaxation in a fixed cell, 3 runs (28 atoms, 7×7×7 k-mesh, spin-polarised): from 43 s (3 steps) to 55 s (4 steps) on 16 vCPUs (AMD EPYC), summing to 2.4 min."]}}